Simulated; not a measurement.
{"material": "amorphous Al₉₂Sc₈ oxide", "nominal_atomic_percent": {"Al": 36.8, "O": 60.0, "Sc": 3.2}, "how_its_cells_were_made": "The learned potential PET-MAD-S 1.6 cooled 6 melts of about 100 atoms (starting temperature 3100 to 3300 K) at 69 to 73 K/ps, with its pressure corrected to DFT's, to 45% of their starting temperature, and then to 300 K in a few ps. VASP, in r²SCAN+rVV10 without spin, then relaxed each glass's atoms and volume at 0 K. Springs kept the hot anions from pairing. So fast a quench leaves more disorder than a real glass has, and the composition may really crystallise or unmix.", "cell": "Number 3 of 6. One cell's values scatter about the glass's.", "atoms_in_the_cell": {"Al": 37, "O": 60, "Sc": 3}, "structure": {"method": "A learned potential's quench, last relaxed in r²SCAN+rVV10 by our DFT code.", "cubic_cell_side_angstrom": 10.443, "positions_angstrom": {"Al": [[7.58, 1.66, 9.38], [5.95, 8.33, 4.23], [8.6, 0.6, 0.96], [9.75, 5.75, 3.22], [8.1, 2.14, 6.92], [7.21, 8.03, 6.99], [8.97, 6.31, 8.36], [3.65, 10.1, 2.96], [8.59, 10.22, 5.46], [4.62, 9.44, 8.02], [5.57, 7.75, 1.29], [7.29, 8.75, 9.87], [8.84, 8.84, 3.19], [1.02, 10.1, 4.81], [4.3, 4.75, 0.48], [0.67, 1.42, 7.11], [4.32, 10.05, 0.12], [1.77, 5.47, 4.7], [6.37, 2.92, 1.77], [4.51, 4.86, 8.32], [6.64, 5.58, 3.16], [3.09, 2.34, 1.39], [10.0, 3.93, 8.64], [2.33, 2.32, 4.31], [3.62, 6.83, 2.79], [4.53, 4.18, 5.34], [1.91, 7.91, 6.87], [0.94, 0.71, 10.32], [4.26, 7.05, 5.99], [7.91, 2.57, 4.33], [8.93, 5.21, 5.82], [7.15, 5.39, 0.02], [1.26, 5.16, 0.87], [2.13, 3.28, 9.14], [4.83, 1.74, 7.7], [10.43, 2.78, 2.16], [2.5, 7.34, 9.57]], "O": [[9.26, 2.45, 3.33], [4.93, 2.69, 6.1], [3.76, 8.43, 1.94], [9.5, 1.03, 6.57], [1.46, 1.29, 5.48], [4.28, 7.35, 4.27], [2.75, 3.97, 4.86], [6.47, 7.33, 2.82], [3.6, 8.72, 9.61], [6.61, 1.91, 7.97], [8.22, 3.55, 5.83], [6.46, 2.37, 3.4], [6.27, 8.7, 8.36], [7.64, 8.99, 4.45], [7.36, 1.92, 0.67], [9.91, 7.47, 2.81], [1.66, 2.42, 2.65], [0.82, 4.36, 9.79], [10.38, 4.62, 1.96], [3.63, 0.57, 1.42], [2.17, 1.95, 10.31], [3.67, 1.36, 3.83], [2.37, 6.53, 5.92], [2.7, 4.19, 0.99], [9.95, 5.17, 7.39], [4.74, 0.23, 6.67], [10.09, 1.59, 0.83], [3.61, 8.26, 7.12], [2.03, 6.2, 3.1], [5.7, 4.75, 9.65], [8.55, 9.15, 6.85], [7.97, 6.43, 6.88], [2.04, 9.54, 3.53], [5.34, 4.85, 4.0], [1.0, 2.96, 7.81], [8.41, 9.57, 1.73], [4.62, 6.15, 1.49], [8.81, 7.89, 9.1], [0.04, 5.31, 4.78], [5.9, 9.34, 0.54], [8.24, 0.0, 9.68], [4.67, 5.4, 6.67], [3.79, 3.22, 8.43], [9.84, 10.01, 4.17], [0.91, 9.61, 0.62], [1.16, 7.68, 8.42], [5.2, 9.83, 3.75], [4.76, 3.08, 1.16], [8.62, 5.09, 9.57], [0.75, 0.4, 8.58], [1.6, 6.85, 0.58], [0.89, 9.19, 6.3], [8.86, 2.59, 8.57], [7.02, 4.62, 1.64], [5.89, 7.81, 5.92], [6.86, 7.1, 0.18], [7.44, 1.17, 5.42], [4.6, 0.55, 9.09], [8.18, 5.51, 4.04], [3.4, 5.78, 9.33]], "Sc": [[5.36, 1.04, 4.89], [10.07, 9.21, 8.18], [1.25, 8.32, 1.97]]}}, "density": {"method": "The volume that VASP's r²SCAN+rVV10 gave after the learned potential's quench.", "known_error": "It was 4% from the measured density (root mean square) in 45 oxide glasses and dense films.", "g_per_cm3": 3.05}, "thermal_conductivity": {"method": "Calculated by the harmonic theory of Allen and Feldman, in r²SCAN+rVV10 without spin, by our plane-wave PAW DFT code. That relaxed the cell's atoms again at its volume, to 0.003 eV/Å, and found its force constants by perturbation theory, at 500 eV and Γ. They were interpolated to 4×4×4 wavevectors, with the long-ranged forces of the Born charges. A mode's diffusivity sums its couplings to the others by the heat flux, and we gave that sum's delta function a Gaussian's standard deviation of 1.5 meV, which is four spacings of the lower half of the modes. The modes have Bose–Einstein statistics, and the structure is frozen at every temperature. Anharmonicity, the long free paths of sound waves, any electrons' heat and a film's interfaces are left out.", "known_error": "It usually reads low, and it failed its check on films. For about 55 bulk oxide glasses at room temperature, it gave a median 0.8 of the measured value, and 0.65 to 1.1 for eight in ten. About a quarter of those were measured as diffusivities, which we multiplied by our own heat capacities. For 19 oxide and nitride films the median was 0.8 too, but that range was 0.5 to 1.6, and it predicted the changes between one laboratory's films no better than assuming none. In–Zn and In–Ga–Zn oxides read 0.45 to 0.75, and no oxide of Hf or Zr could be checked. Other temperatures are nearly unchecked, and the cold values can be much lower still, as Si₃N₄'s was at 100 K.", "at_300_k_w_per_m_k": 1.47, "along_x_y_and_z_at_300_k_w_per_m_k": [1.35, 1.46, 1.6], "by_temperature_w_per_m_k": {"100 K": 0.596, "150 K": 0.92, "200 K": 1.16, "250 K": 1.34, "300 K": 1.47, "400 K": 1.64, "500 K": 1.73, "600 K": 1.79}}, "dielectric_response": {"method": "Perturbation theory in r²SCAN+rVV10 by our DFT code, on a shifted 2×2×2 mesh, with the ions' part from the harmonic modes at Γ. One soft mode can dominate that part in a cell.", "known_error": "These weren't themselves checked against measurements. In 356 oxide cells both constants were a median 2% above those of a method in VASP, whose static constant erred by about 25% against measured oxides. That one was 1.6 to 1.8 times too high for five of nine films with much La or Zr, and only 0.4 to 0.6 of the four highest measured constants, those of Nb₂O₅, SrTa₂O₆, LaLuO₃ and a bismuth borate.", "electronic_dielectric_constant": 2.82, "static_dielectric_constant": 8.47, "mean_born_charges_e": {"Al": 2.73, "O": -1.85, "Sc": 3.44}}, "run_times": ["r²SCAN+rVV10 relaxation, perturbation theory with a field and Allen–Feldman sums in our DFT code (100 atoms): 327 s on 16 vCPUs (AMD EPYC)."]}